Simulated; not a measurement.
{"formula": "Sr3Pd2Sn9", "space_group": "Immm", "property": "plasma frequency and Fermi velocity", "method": {"name": "r²SCAN", "program": "The DFT code and BoltzTraP2 26.3.1", "known_error": "In our tests on 28 metals, its plasma frequencies missed the measured ones by 13% in the median and were mostly too high, most of all in the magnets Fe and FeSn, at 1.7 and 2.6 times the measured."}, "notes": ["BoltzTraP2 interpolated the bands from 1701 irreducible k-points. The sums over the Fermi surface are at 300 K, without spin–orbit coupling. The plasma frequency is Drude's, unscreened. All electrons are taken to have one mean free path λ, which isn't calculated. Correlations that make electrons heavier are left out.", "The remaining notes are on the crystal's structure and ground state.", "r²SCAN puts grey tin, the reference for Sn, about 0.1 eV per atom too far below white tin, the metal (against the real difference in Mehl et al., arXiv:2010.07168). So a metal's formation energy can be about 0.1 eV too high for each Sn atom, as our fit to measured intermetallics also finds, with a wide scatter. That changes its energy above the hull only where elemental Sn is a competing phase."], "structure": {"cell": {"a": 4.575, "b": 12.496, "c": 13.289}, "sites": [["Sr", "2a", 0, 0, 0], ["Sr", "4i", 0, 0, 0.3099], ["Pd", "4h", 0, 0.2004, 0.5], ["Sn", "2d", 0.5, 0, 0.5], ["Sn", "8l", 0, 0.2926, 0.1289], ["Sn", "8l", 0, 0.3636, 0.3543]], "relaxed_in": "r²SCAN", "starting_structure": "a calculated one from the Alexandria database"}, "values": {"plasma_frequency_eV": 3.62, "rms_fermi_velocity_1e5_m_per_s": 5.71, "resistivity_times_mean_free_path_1e-16_ohm_m2": 22.9, "lowest_plasma_frequency_eV": 3.44, "highest_plasma_frequency_eV": 3.76, "resistivity_times_mean_free_path_along_best_axis_1e-16_ohm_m2": 22.8, "resistivity_times_mean_free_path_along_worst_axis_1e-16_ohm_m2": 23.1}, "ground_state": {"method": "r²SCAN", "program": "dft", "energy_above_hull_meV_per_atom": 124, "magnetic_order": "none"}, "notes_on_the_results": {"notes": ["The plasma frequency is 3.76 eV along c, 3.65 along b and 3.44 along a, with a root mean square of 3.62. On their own k-mesh, these sums have 0.42 states per eV and atom at the Fermi level.", "The resistivity times λ is 22.8 × 10⁻¹⁶ Ω m² along b, 22.9 along c and 23.1 along a, with a harmonic mean of 22.9."]}, "run_times": {"this_property": ["r²SCAN single point with band energies, 10 runs (14 atoms, 135 k-points): from 7 s (bands at 44 k-points) to 92 s (bands at 851 k-points) on 16 vCPUs, summing to 8.0 min.", "BoltzTraP2, band interpolation and Boltzmann transport, 5 runs (14 atoms, 7 bands): from 3 s (44 irreducible k-points) to 14 s (1,701 irreducible k-points) on 4 vCPUs (AMD EPYC), summing to 27 s.", "Together these used 2.2 vCPU-hours."]}}